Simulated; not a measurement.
{"formula": "Rb5NaAs2", "space_group": "P6_3/mmc", "property": "orbital make-up of the electronic states", "method": {"name": "r²SCAN+rVV10, with Löwdin's projections of the states", "program": "our DFT code", "known_error": "In our tests on 61 crystals, our DFT code and VASP agreed within 0.05 eV on a centre and 1 point on a share nine times in ten, but another choice of orbitals often changes a share by 10 to 60% of itself, and typically moves a centre by 0.1 eV, or by 0.3 for an early metal's d and 0.7 for a metal's p."}, "notes": ["Our DFT code projects the states on free atoms' orbitals, made orthogonal by Löwdin's method, and our own script averages over energy, so counts and shares are approximate.", "A shell's centre is the mean energy of the middle 80% of its filled states, over all its element's atoms, and its marks are the means around their 10% and 90% points. Its count includes its share of the bonds, so a formally empty shell has one too.", "Energies are from the valence-band top, and states are counted down to −17 eV. A shell may have gaps between its marks, so its centre is a mean and needn't be a level. Weight in a distant band can pull a mark far out, and the centre too.", "The shares of the highest filled and the lowest empty state are means over any states that are degenerate with them. Those within 0.3 eV can differ, since a flatter band nearby can outweigh that state.", "These states are calculated without spin–orbit coupling, which would split Rb 4p."], "caution": "Some of these results are doubtful; see the notes after them.", "values": {"filled_shells": {"Rb 4p": {"electrons_per_atom": 6.0, "centre_eV": -12.19, "lower_mark_eV": -13.1, "upper_mark_eV": -11.8}, "As 4s": {"electrons_per_atom": 1.8, "centre_eV": -8.54, "lower_mark_eV": -8.6, "upper_mark_eV": -8.5}, "As 4p": {"electrons_per_atom": 4.7, "centre_eV": -0.4, "lower_mark_eV": -1.0, "upper_mark_eV": -0.1}}, "shares_within_0.3_eV_of_the_valence_band_top_percent": {"As 4p": 90, "the rest": 10}, "shares_within_0.3_eV_of_the_conduction_band_bottom_percent": {"As 4p": 23, "As 4s": 13, "the rest": 65}, "shares_of_the_highest_filled_state_percent": {"As 4p": 94, "the rest": 6}, "shares_of_the_lowest_empty_state_percent": {"As 4s": 16, "As 4p": 7, "the rest": 77}}, "structure": {"cell": {"a": 6.074, "c": 20.673}, "sites": [["Rb", "2c", "1/3", "2/3", 0.25], ["Rb", "4e", 0, 0, 0.1237], ["Rb", "4f", "1/3", "2/3", 0.0519], ["Na", "2d", "1/3", "2/3", 0.75], ["As", "4f", "1/3", "2/3", 0.6177]], "relaxed_in": "r²SCAN+rVV10", "starting_structure": "a calculated one from the Alexandria database"}, "ground_state": {"method": "r²SCAN+rVV10", "program": "our DFT code", "energy_above_hull_meV_per_atom": 39, "magnetic_order": "none"}, "notes_on_the_results": {"notes": ["The highest energy at which Rb 4p holds most of the states is −11.72 eV, and the next band begins 2.95 eV above that.", "The rest of the states lies in shells that aren't named, such as most elements' outer s, or in no orbital, as between the atoms. At the conduction-band bottom it is so large that the named shells are a poor description. Most metals' empty p shells aren't projected on, so their neighbours' counts and shares take in part of that weight.", "The remaining notes are on the crystal's structure and ground state.", "In r²SCAN+rVV10, a gap as narrow as this crystal's is often half the real one, or less."]}, "run_times": {"this_property": ["Our DFT code, r²SCAN+rVV10 single point with density of states (16 atoms, 108 k-points, 363-point k-mesh for the density of states): 47 s on 16 vCPUs (Intel Xeon)."]}}